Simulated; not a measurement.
{"formula": "Ca3N2", "space_group": "Ia-3", "property": "refractive index and optical absorption", "method": {"name": "r²SCAN by independent particles, moved to HSE06's gap, without excitons, local fields, phonons or spin–orbit coupling", "program": "dft", "known_error": "In our tests on 54 crystals with direct gaps over 1.2 eV, it missed the refractive index measured below the gap by 3% on average, while Abbe numbers were about a quarter too high, and absorption near the edge was often only half the measured."}, "notes": ["The onsets share the error of HSE06's gap. In our tests on 150 semiconductors to which it gave 1 to 4 eV, HSE06 missed the measured gap by 0.3 eV on average, and was up to about 1 eV too narrow in ionic ones.", "The remaining notes are on the crystal's structure and ground state.", "The gap in r²SCAN is typically 20 to 30% too narrow, by our tests."], "caution": "Some of these results are doubtful; see the notes after them.", "structure": {"cell": {"a": 11.402}, "sites": [["Ca", "48e", 0.096, 0.1396, 0.6326], ["N", "8a", 0, 0, 0], ["N", "24d", 0.2893, 0, 0.25]], "relaxed_in": "r²SCAN", "starting_structure": "a calculated one from the Materials Project"}, "values": {"refractive_index_at_long_wavelengths": 2.28, "electronic_permittivity": 5.19, "refractive_index_at_589_nm": 2.48, "abbe_number": null, "onset_of_direct_absorption_at_1_per_μm_eV": 2.62, "onset_above_band_gap_eV": 0.57, "onset_of_direct_absorption_at_10_per_μm_eV": 3.34, "direct_absorption_at_589_nm_per_μm": 0, "efficiency_of_an_ideal_solar_cell_0.5_μm_thick_by_direct_absorption_percent": 7.8}, "ground_state": {"method": "r²SCAN", "program": "dft", "energy_above_hull_meV_per_atom": 0, "magnetic_order": "none"}, "notes_on_the_results": {"notes": ["Every transition is moved up by 0.52 eV, which makes the least direct gap 2.09 eV, as in HSE06. The band gap in HSE06 is 2.05 eV, and without phonons nothing is absorbed between the two.", "The transition across r²SCAN's least direct gap, at Γ, is forbidden or nearly so: its Kane energy 2|p|²/m is under 0.01 eV. The first transition at that point whose mean Kane energy is 1 eV or more lies 0.52 eV higher.", "Direct absorption that is under 1 per μm, but can still matter in a thick piece, begins at the least direct gap of 2.09 eV.", "Up to 9 eV, the mean ε₂, smoothed, has peaks of 8.2 at 3.9 eV and 8.0 at 4.5 eV.", "The index rises by 0.2388 from 656 to 486 nm, for an Abbe number of 6.2, which doesn't count, since the crystal absorbs at or near those wavelengths.", "Sunlight (AM1.5G) offers 13.4 mA/cm² above the band gap of 2.05 eV, of which a film 500 nm thick on a mirror, with no reflection at its front, absorbs 4.9. With only the radiative loss of a perfect absorber with that gap, a film's efficiency would be 7.8%."]}, "run_times": {"this_property": ["HSE06 single point with band energies (40 atoms, 3×3×3 k-mesh, bands at 3 k-points): 58 s on 32 vCPUs (AMD EPYC).", "r²SCAN single point with independent-particle optics (40 atoms, 3×3×3 k-mesh, 265 empty bands): 4.4 min on 16 vCPUs (AMD EPYC).", "r²SCAN single point with independent-particle optics (40 atoms, 3×3×3 k-mesh, 1 k-point for the optics, 182 empty bands): 35 s on 4 vCPUs (AMD EPYC).", "Together these used 1.7 vCPU-hours."]}}